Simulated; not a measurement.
{"formula": "Ca2YS3", "space_group": "Immm", "property": "orbital make-up of the electronic states", "method": {"name": "r²SCAN, with Löwdin's projections of the states", "program": "our DFT code", "known_error": "In our tests on 61 crystals, our DFT code and VASP agreed within 0.05 eV on a centre and 1 point on a share nine times in ten, but another choice of orbitals often changes a share by 10 to 60% of itself, and typically moves a centre by 0.1 eV, or by 0.3 for an early metal's d and 0.7 for a metal's p."}, "notes": ["Our DFT code projects the states on free atoms' orbitals, made orthogonal by Löwdin's method, and our own script averages over energy, so counts and shares are approximate.", "A shell's centre is the mean energy of the middle 80% of its filled states, over all its element's atoms, and its marks are the means around their 10% and 90% points. Its count includes its share of the bonds, so a formally empty shell has one too.", "Energies are from the Fermi level, and states are counted down to −17 eV. A shell may have gaps between its marks, so its centre is a mean and needn't be a level. Weight in a distant band can pull a mark far out, and the centre too.", "Densities of states are of both spins, and are converged to about 5%, except beside narrow peaks and in dips. Those at the Fermi level are averaged over about 0.1 eV, so beside a steep edge they take in its tail.", "The rest of the states lies in shells that aren't named, such as most elements' outer s, or in no orbital, as between the atoms. Most metals' empty p shells aren't projected on, so their neighbours' counts and shares take in part of that weight.", "The empty d shell of Ca is projected on for the shares, and not for the counts.", "The d shells of Ca and Y are wide enough to take in part of the neighbours' states, so their weight in the filled states and at the Fermi level can be too high."], "caution": "The crystal's structure or ground state is in some doubt; see the notes after the results.", "values": {"filled_shells": {"Y 4d": {"electrons_per_atom": 2.1, "centre_eV": null, "lower_mark_eV": null, "upper_mark_eV": -0.2}, "S 3p": {"electrons_per_atom": 5.1, "centre_eV": -4.94, "lower_mark_eV": -6.0, "upper_mark_eV": -4.1}}, "states_at_the_fermi_level_per_eV_per_atom": 0.28, "mean_states_per_eV_per_atom_in_ranges_from_the_fermi_level": {"−1.5 to 0 eV": 0.11, "−0.3 to 0 eV": 0.25, "0 to 0.3 eV": 0.32, "0 to 1.5 eV": 0.43}, "shares_at_the_fermi_level_percent": {"Y 4d": 53, "Ca 3d": 33, "S 3p": 8, "the rest": 7}, "states_at_the_fermi_level_per_eV_per_atom_of_its_element": {"Ca 3d": 0.28, "Y 4d": 0.88, "S 3p": 0.043}}, "structure": {"cell": {"a": 3.959, "b": 5.614, "c": 11.961}, "sites": [["Ca", "4i", 0, 0, 0.332], ["Y", "2a", 0, 0, 0], ["S", "2d", 0.5, 0, 0.5], ["S", "4j", 0.5, 0, 0.163]], "relaxed_in": "r²SCAN", "starting_structure": "a calculated one from the Alexandria database"}, "ground_state": {"method": "r²SCAN", "program": "our DFT code", "energy_above_hull_meV_per_atom": 21, "magnetic_order": "none"}, "notes_on_the_results": {"notes": ["Part of Y 4d lies far down, among the s bands, which pull its lower mark down to −12.3 eV, and can pull its centre too, which comes out at −4.58 eV, so neither is given as a value.", "Within 1.5 eV of the Fermi level the density of states, per eV and atom and averaged over about 0.1 eV, is highest (0.60) at +1.45 eV. Unaveraged, it is under 0.002, as in a gap or a very light band, from about −3.43 to −1.13 eV.", "The remaining notes are on the crystal's structure and ground state.", "Another structure of this formula, one from OQMD in space group P-3m1, lies 9 meV per atom below the crystal."]}, "run_times": {"this_property": ["Our DFT code, r²SCAN single point with density of states, 2 runs (6 atoms, 10×10×10 k-mesh, 18×18×18 k-mesh for the density of states): 17 to 31 s each on 16 vCPUs.", "Of these, the runs added for the analysis of the shells (methods run: r²SCAN) used 8.3 vCPU-minutes.", "Of these, the runs added for the analysis of the Fermi level (methods run: r²SCAN) used 4.5 vCPU-minutes.", "A calculation may also rest on runs that weren't added for it."]}}